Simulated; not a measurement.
{"material": "amorphous Ge₃₇In₁₈Se₄₅", "family": "selector and phase-change alloys", "design": {"base": "Se", "second": "Ge", "second_percent": 37, "third": "In", "third_percent": 18, "fourth": null, "fourth_percent": 0}, "nominal_atomic_percent": {"Ge": 37.0, "In": 18.0, "Se": 45.0}, "method": "One cell of this glass, which learned potentials quenched from the melt and DFT then relaxed. One cell's values scatter about the glass's. The melts were cooled under a load, which was chosen to bring six trial glasses near their measured densities. So fast a quench leaves more disorder than a real glass has, and the composition may really crystallise or unmix. The cells were relaxed in r²SCAN+rVV10 at one k-point, without spin, first by VASP and then more tightly by our DFT code, which moved this cell's atoms by up to 1.07 Å. The density, the neighbours, the spectrum and HSE06's levels are our DFT code's, of the cells as it left them. The moduli, the formation energy and any dielectric constant are VASP's, of the cells as VASP had left them. A cell counts as relaxed if no force is over 0.15 eV/Å. A learned potential proposes how the ions follow a strain or a field, and directions in which it slides are pinned. That can leave one cell's modulus a fifth too high. The moduli are Voigt's averages, an upper bound. Neighbours are counted within 0.4 Å of the sum of their covalent radii but not across four-membered rings, and their means are over the atoms. The mean bond length averages each kind of bond's median. The formation energy is from the elements' crystals and molecules, whose runs had their own cutoff and k-meshes, with no correction. The electrons' responses are plain r²SCAN's. The spectrum is our DFT code's, of independent electrons on a 2×2×2 mesh, with the empty bands raised by HSE06's shift. Tauc's line is fitted where α is 100,000 to 400,000 per cm. The index is at 1550 nm, from that spectrum alone. The index leaves out the defects' absorption, below the Tauc gap or under 0.25 eV in r²SCAN. A nearly gapless cell's index can be a fifth from the others'. In plain r²SCAN this cell's gap is 0.38 eV at Γ, but 0.08 eV on the spectrum's mesh, so a gap at Γ overstates its band gap.", "check_against_measurements": {"summary": "Against measurements on chalcogenide films and glasses, this method's mean error, and its root-mean-square error in a change, were: density 3% low and 4% (32 cases, and 1 with no value); Young's modulus 14% low and 20% (32 cases); index 7% high and 11% (18 cases); dielectric constant κ 4% high and 24% (8 cases, and 2 with no value); Tauc gap 22% low and 29% (27 cases). Over amorphous materials of all sorts, they were 1% high and 2% for 50 bond lengths, and 1% high and 13% for 53 coordination numbers. Between like materials the Tauc gap did no better than predicting no change. There were too few cases to judge dielectric constant κ. No formation energy or thermal conductivity was compared. The check didn't have our DFT code's relaxation, spectra and levels, so the errors with those are untested.", "properties": {"density": {"bar": "met", "least_change_taken_as_resolved": "10%"}, "Young's modulus": {"bar": "missed, with an error in a change of 20%, against a bar of 13% and 44% for predicting no change", "least_change_taken_as_resolved": "22%"}, "refractive index": {"bar": "missed, with an error in a change of 11%, against a bar of 3.5% and 22% for predicting no change", "least_change_taken_as_resolved": "13%"}, "mean bond length": {"bar": "missed, with an error in a change of 2.7% among films, against a bar of 2% and 22% for predicting no change", "least_change_taken_as_resolved": "4%"}, "mean coordination number": {"bar": "missed, with an error in a change of 13% (15% among films), against a bar of 10% and 69% for predicting no change", "least_change_taken_as_resolved": "17%"}}, "failed": {"Tauc gap, between like materials": "an error in a change of 29%, against a bar of 9% and 24% for predicting no change"}}, "atoms_in_the_cell": {"Ge": 37, "In": 18, "Se": 45}, "density_g_per_cm3": 5.176, "youngs_modulus_gpa": null, "mean_coordination": 3.32, "mean_bond_length_angstrom": 2.57, "formation_energy_ev_per_atom": -0.221, "refractive_index": 3.535, "tauc_gap_ev": 0.582, "bulk_modulus_gpa": null, "shear_modulus_gpa": null, "hse06_gap_between_levels_at_gamma_ev": 0.517, "failures": ["It gave no response to a field. As VASP had left it, its gap in r²SCAN is under 0.25 eV, which is too narrow for a finite field."], "structure_from_the_learned_potential": {"cubic_cell_side_angstrom": 13.901, "positions_angstrom": {"Ge": [[6.964, 2.389, 7.363], [10.223, 0.406, 6.653], [10.723, 13.315, 11.056], [4.832, 0.141, 8.479], [9.272, 7.327, 3.102], [1.911, 8.759, 5.036], [3.311, 10.324, 3.691], [3.647, 0.251, 10.607], [9.372, 5.285, 8.777], [4.033, 0.56, 2.189], [8.04, 4.698, 0.681], [13.444, 6.168, 0.864], [8.594, 4.013, 4.652], [13.13, 13.897, 1.548], [8.686, 8.677, 13.4], [5.496, 7.323, 1.769], [0.575, 13.762, 13.362], [5.33, 6.297, 11.827], [1.909, 2.152, 10.6], [12.573, 7.007, 5.077], [10.152, 7.503, 5.37], [4.249, 9.635, 11.429], [10.28, 2.163, 4.748], [12.639, 3.207, 4.21], [13.26, 13.36, 11.23], [4.156, 5.612, 2.995], [11.818, 2.632, 11.155], [2.898, 11.887, 11.201], [13.719, 5.44, 3.455], [6.97, 6.748, 13.669], [10.194, 8.909, 1.504], [9.687, 4.947, 2.573], [2.16, 6.312, 4.344], [8.792, 5.75, 6.398], [2.463, 12.632, 3.302], [0.818, 4.728, 7.397], [3.39, 8.052, 8.441]], "In": [[12.598, 10.58, 7.382], [12.757, 9.769, 1.623], [2.809, 6.517, 12.849], [10.608, 13.149, 1.186], [4.112, 2.675, 0.108], [0.218, 9.753, 12.022], [10.384, 9.661, 11.585], [11.342, 3.221, 0.537], [6.438, 7.053, 9.386], [7.077, 11.992, 11.06], [2.298, 2.232, 5.089], [6.038, 3.84, 3.794], [12.193, 6.285, 11.49], [6.503, 10.575, 2.202], [7.087, 2.264, 11.377], [7.342, 0.236, 3.535], [3.952, 12.111, 6.759], [9.894, 11.392, 5.024]], "Se": [[2.172, 8.331, 10.733], [5.057, 1.35, 4.322], [13.673, 1.329, 9.718], [1.445, 2.075, 13.056], [2.125, 11.923, 13.505], [5.221, 0.494, 12.397], [9.893, 11.508, 9.749], [9.315, 11.129, 2.482], [0.792, 8.291, 0.528], [8.984, 7.211, 10.08], [13.468, 9.227, 4.528], [13.542, 2.807, 6.506], [12.414, 8.544, 10.321], [6.588, 6.585, 6.782], [7.001, 8.146, 3.5], [7.071, 10.39, 13.511], [1.867, 13.21, 5.554], [12.145, 11.151, 13.184], [9.766, 9.451, 6.686], [0.188, 1.875, 2.726], [0.646, 11.676, 10.043], [5.319, 10.733, 4.94], [11.151, 6.471, 13.9], [13.458, 6.758, 7.333], [6.034, 13.121, 1.511], [2.903, 5.167, 6.314], [7.394, 3.991, 9.274], [0.393, 5.163, 12.665], [11.633, 4.571, 9.555], [2.763, 4.691, 1.278], [8.065, 13.108, 5.817], [1.604, 4.477, 9.665], [11.921, 12.887, 5.483], [5.317, 9.596, 9.147], [9.021, 3.64, 12.65], [10.171, 1.404, 9.881], [4.86, 3.899, 11.695], [2.168, 9.859, 7.225], [9.504, 1.362, 2.543], [0.117, 11.992, 2.695], [6.52, 2.926, 1.309], [9.251, 13.612, 12.921], [4.076, 9.395, 1.566], [4.464, 2.355, 7.673], [7.157, 0.448, 9.074]]}}, "structure_relaxed_by_dft": {"cubic_cell_side_angstrom": 13.865, "positions_angstrom": {"Ge": [[6.75, 2.364, 7.372], [9.806, 0.425, 6.903], [10.839, 13.178, 11.177], [4.73, 0.147, 8.765], [9.314, 7.265, 2.957], [1.948, 8.764, 5.065], [3.376, 10.361, 3.76], [3.611, 0.314, 10.962], [9.313, 5.343, 8.633], [3.562, 1.069, 2.65], [8.086, 4.743, 0.713], [13.376, 6.279, 0.597], [8.458, 4.1, 4.663], [12.922, 13.801, 1.679], [8.64, 8.586, 13.305], [5.54, 7.422, 1.695], [0.533, 13.667, 13.549], [5.236, 6.276, 11.795], [2.116, 2.42, 11.01], [12.55, 6.995, 4.619], [10.185, 7.508, 5.208], [4.303, 9.602, 11.56], [9.982, 2.137, 5.027], [12.031, 3.464, 4.346], [13.349, 13.377, 11.32], [4.244, 5.711, 2.883], [12.02, 2.773, 10.939], [2.981, 11.873, 11.524], [13.764, 5.365, 3.075], [6.944, 6.73, 13.577], [10.446, 8.391, 1.142], [9.758, 4.844, 2.619], [2.147, 6.392, 4.047], [8.696, 5.887, 6.324], [2.454, 12.697, 3.417], [0.785, 4.631, 6.924], [3.448, 8.08, 8.411]], "In": [[12.687, 10.838, 7.464], [12.743, 9.817, 1.661], [2.779, 6.546, 12.938], [10.387, 13.085, 1.549], [4.229, 2.528, 0.255], [0.152, 9.609, 11.876], [10.353, 9.314, 11.397], [11.006, 2.249, 13.661], [6.396, 7.032, 9.383], [7.07, 11.861, 10.9], [1.64, 2.011, 4.412], [5.982, 3.9, 3.823], [13.26, 5.988, 10.227], [6.783, 10.623, 2.203], [6.983, 2.29, 11.362], [7.114, 0.158, 3.771], [4.006, 12.057, 6.942], [9.878, 11.428, 5.162]], "Se": [[2.283, 8.312, 10.706], [5.029, 1.519, 4.617], [0.044, 1.361, 9.875], [1.519, 1.947, 13.429], [2.098, 11.885, 13.786], [5.376, 0.431, 12.619], [9.903, 11.454, 9.806], [9.547, 10.887, 2.653], [0.882, 8.369, 0.357], [8.927, 7.063, 10.203], [13.468, 9.274, 4.554], [13.568, 2.576, 6.299], [12.498, 8.447, 10.024], [6.582, 6.93, 6.75], [7.058, 8.172, 3.429], [7.252, 10.468, 13.479], [1.926, 13.228, 5.72], [12.033, 10.903, 13.012], [10.03, 9.371, 6.696], [13.27, 2.207, 2.519], [0.827, 11.68, 10.209], [5.295, 10.614, 5.135], [11.182, 6.492, 13.567], [13.487, 6.652, 6.803], [5.915, 12.998, 1.799], [2.767, 4.64, 5.604], [7.377, 4.025, 9.16], [0.425, 5.081, 12.503], [11.522, 4.393, 8.947], [2.861, 4.687, 1.208], [7.844, 12.859, 5.988], [1.524, 4.899, 9.117], [11.727, 13.128, 5.713], [5.327, 9.665, 9.233], [8.922, 3.754, 12.52], [10.276, 1.323, 10.003], [4.835, 3.879, 11.705], [2.151, 9.881, 7.297], [9.277, 1.331, 2.804], [0.088, 12.08, 2.965], [6.608, 2.952, 1.374], [9.359, 13.606, 13.05], [4.222, 9.51, 1.59], [4.326, 2.383, 7.988], [7.107, 0.497, 9.207]]}}, "structure_as_vasp_had_left_it": {"cubic_cell_side_angstrom": 13.885, "positions_angstrom": {"Ge": [[6.845, 2.341, 7.366], [9.856, 0.25, 6.957], [10.772, 13.292, 11.165], [4.709, 0.207, 8.737], [9.312, 7.217, 2.962], [1.922, 8.713, 5.025], [3.327, 10.323, 3.717], [3.521, 0.446, 10.909], [9.341, 5.367, 8.678], [3.901, 0.793, 2.47], [8.059, 4.793, 0.674], [13.385, 6.248, 0.626], [8.522, 4.015, 4.703], [12.942, 13.677, 1.711], [8.607, 8.648, 13.32], [5.524, 7.419, 1.69], [0.454, 13.635, 13.533], [5.227, 6.29, 11.783], [1.991, 2.539, 11.153], [12.563, 6.906, 4.644], [10.206, 7.466, 5.208], [4.355, 9.823, 11.439], [10.061, 2.053, 5.129], [12.194, 3.286, 4.489], [13.281, 13.479, 11.289], [4.237, 5.692, 2.877], [11.738, 2.847, 11.132], [2.903, 11.996, 11.333], [13.767, 5.25, 3.115], [6.906, 6.791, 13.587], [10.402, 8.328, 1.118], [9.734, 4.801, 2.606], [2.133, 6.345, 4.06], [8.745, 5.845, 6.342], [2.467, 12.663, 3.379], [0.847, 4.627, 6.973], [3.403, 8.06, 8.433]], "In": [[12.749, 10.728, 7.429], [12.649, 9.77, 1.661], [2.765, 6.581, 12.94], [10.395, 13.062, 1.471], [4.268, 2.572, 0.197], [0.198, 9.78, 11.964], [10.36, 9.372, 11.432], [11.211, 3.14, 0.368], [6.397, 7.053, 9.355], [6.958, 11.846, 10.967], [1.89, 1.989, 4.408], [6.024, 3.889, 3.821], [13.288, 6.045, 10.265], [6.67, 10.643, 2.348], [7.021, 2.296, 11.374], [7.217, 0.153, 3.807], [4.053, 12.043, 6.936], [9.961, 11.377, 5.127]], "Se": [[2.307, 8.449, 10.776], [5.064, 1.47, 4.579], [13.788, 1.568, 10.018], [1.528, 1.861, 13.558], [2.008, 11.797, 13.602], [5.293, 0.44, 12.561], [9.811, 11.513, 9.88], [9.497, 10.884, 2.627], [0.816, 8.361, 0.4], [8.932, 7.122, 10.204], [13.449, 9.195, 4.517], [13.709, 2.532, 6.403], [12.552, 8.523, 10.104], [6.622, 6.897, 6.716], [7.053, 8.096, 3.443], [7.394, 10.632, 13.636], [1.952, 13.169, 5.672], [11.991, 10.963, 13.068], [10.057, 9.324, 6.697], [13.318, 2.016, 2.609], [0.697, 11.81, 10.096], [5.305, 10.579, 5.034], [11.187, 6.449, 13.559], [13.466, 6.598, 6.851], [5.97, 13.119, 1.73], [2.865, 4.759, 5.717], [7.4, 4.033, 9.156], [0.434, 5.078, 12.531], [11.544, 4.391, 9.066], [2.854, 4.673, 1.194], [7.868, 12.746, 5.979], [1.562, 4.96, 9.177], [11.815, 13.073, 5.706], [5.313, 9.689, 9.086], [8.897, 3.847, 12.494], [10.19, 1.377, 9.928], [4.839, 3.902, 11.671], [2.158, 9.851, 7.241], [9.383, 1.298, 2.868], [0.134, 11.93, 2.888], [6.65, 2.953, 1.341], [9.51, 0.079, 13.08], [4.216, 9.507, 1.54], [4.408, 2.441, 7.908], [7.083, 0.467, 9.246]]}}, "notes_on_the_results": {"why_null": "Values of youngs_modulus_gpa, bulk_modulus_gpa and shear_modulus_gpa that aren't known to be sound are left out."}, "run_times": ["melt and quench on a learned NEP in LAMMPS, and an anneal on PET-MAD-S 1.6, 6 runs (100 atoms): 1,089 to 1,172 s each on 4 vCPUs (AMD EPYC).", "r²SCAN+rVV10 relaxation in our DFT code, 6 runs (100 atoms): 146 to 362 s each on 8 vCPUs (AMD EPYC).", "r²SCAN optical spectrum and HSE06 levels in our DFT code, 6 runs (100 atoms): 98 to 172 s each on 16 vCPUs (AMD EPYC, Intel Xeon)."]}